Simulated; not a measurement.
{"formula": "V2PdN", "space_group": "Pmmn", "property": "Bader charges", "method": {"name": "r²SCAN, with Bader's analysis of the density", "program": "our DFT code", "known_error": "In our tests on over 100 crystals, our DFT code's and VASP's mean charges of an element differed by 0.01 e in the median, and by about 0.3 e at most, in perchlorates, where our DFT code's match a calculation with all the electrons."}, "notes": ["A Bader charge is not an oxidation state: in a salt it's usually smaller, and in an alloy it also counts how the atoms share the space.", "Our own script averages the atoms' charges, and gives any maximum of the density on a bond between two like atoms of a non-metal or metalloid to those atoms.", "Electrons between the atoms, as in an electride, count as an atom's unless the density has a maximum there.", "The remaining notes are on the crystal's structure and ground state.", "r²SCAN can give a metal moments that are too large, or that the real one lacks, and can choose the wrong order."], "structure": {"origin_choice": 2, "cell": {"a": 2.829, "b": 3.966, "c": 8.24}, "sites": [["V", "2a", 0.25, 0.25, 0.0739], ["V", "2a", 0.25, 0.25, 0.7355], ["Pd", "2a", 0.25, 0.25, 0.4125], ["N", "2b", 0.25, 0.75, 0.0986]], "relaxed_in": "r²SCAN", "starting_structure": "a calculated one from the Alexandria database"}, "values": {"mean_charges_e": {"V": 1.25, "Pd": -0.74, "N": -1.75}, "mean_basin_volumes_Å3": {"V": 9.5, "Pd": 17.7, "N": 9.4}}, "ground_state": {"method": "r²SCAN", "program": "our DFT code", "energy_above_hull_meV_per_atom": 48, "magnetic_order": "antiferromagnetic"}, "run_times": {"this_property": ["Our DFT code, r²SCAN single point with Bader charges (16 atoms, 468 k-points, spin-polarised): 79 s on 16 vCPUs (AMD EPYC)."]}}